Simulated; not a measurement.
{"formula": "YSc6Se8", "space_group": "Fm-3m", "property": "optical response and colour of a metal", "method": {"name": "r²SCAN", "program": "dft", "known_error": "In our tests on 21 metals, its reflectance near 633 nm missed the measured one by 4 percentage points in the median, but by 19 to 28 in copper, TiN and AuAl₂, and in an earlier test by 38 in VN."}, "notes": ["The spectrum is that of independent particles, without local fields or spin–orbit coupling. The free electrons' damping isn't calculated, but taken as 0.1 eV. The transitions between bands are smeared by 0.1 eV, and their lifetimes, which would smooth peaks and dips, are left out.", "A reflectance is a flat surface's at normal incidence, and the colour is that of its mirror reflection in daylight. They and ε are means over polarisations. The film is free-standing and has that mean ε, and the sunlight is AM1.5G. The sphere is far smaller than the wavelength, and a value for a range is a mean over photon energy. The dip is the lowest clear local minimum from 390 to 750 nm, and its place is only rough.", "The lowest plasmon is taken as the first energy at which ε₁ rises through zero with an ε₂ under 2, or under 5 if that zero is sharp. The strongest peak of energy loss can lie far higher."], "structure": {"cell": {"a": 10.938}, "sites": [["Y", "4a", 0, 0, 0], ["Sc", "24d", 0, 0.25, 0.25], ["Se", "8c", 0.25, 0.25, 0.25], ["Se", "24e", 0.259, 0, 0]], "relaxed_in": "r²SCAN", "starting_structure": "a calculated one from the Alexandria database"}, "values": {"unscreened_plasma_energy_of_free_electrons_eV": 4.13, "lowest_plasmon_eV": 1.92, "interband_onset_eV": null, "width_of_clear_window_above_plasmon_eV": 0.0, "reflectance_percent": {"450 nm": 23, "550 nm": 7, "633 nm": 12, "650 nm": 20}, "permittivity_at_633_nm": {"ε1": 0.3, "ε2": 1.2}, "dip_in_reflectance": {"wavelength_nm": 590, "reflectance_percent": 4}, "interband_ε2": {"0.5 eV": 13, "0.75 eV": 4.8, "1 eV": 3.1, "1.25 eV": 2.8, "1.5 eV": 2.2, "2 eV": 0.87, "3 eV": 5.2, "5 eV": 8.4}, "colour_CIELAB": {"L*": 36, "a*": 12, "b*": -31, "C*": 33}, "sunlight_absorbed_by_an_opaque_piece_percent": 51, "daylight_through_a_10_nm_film_percent": 90, "absorption_of_a_small_sphere_in_water_um2_per_um3": {"400 to 700 nm": 10, "700 to 1350 nm": 30}, "mean_interband_ε2_from_800_to_2500_nm": 4.4}, "ground_state": {"method": "r²SCAN", "program": "dft", "energy_above_hull_meV_per_atom": 24, "magnetic_order": "none"}, "notes_on_the_results": {"notes": ["With the transitions between bands, the lowest plasmon lies at 1.92 eV, where the mean ε₁ rises through zero and ε₂, with the free electrons' part, is 1.3.", "Up to 8 eV, the mean ε₂ of the transitions between bands has local peaks of 5.7 at 3.1 eV, 9.4 at 4.8 eV and 9.1 at 7.4 eV. It is already over 1 at 0.3 eV, the lowest energy that is looked at, so no onset is given. But it falls under 1 higher up. Counting only energies below 5 eV, it stays there longest from 1.96 eV, and that stretch ends at 2.50 eV. It is over 1 at the plasmon, so no clear window, in which it would stay under 1, opens there.", "Between 0.5 and 5 eV, a small sphere of it in water absorbs with its most prominent peak at 1.61 eV, where its cross-section for each volume is 75 μm² per μm³ and ε is −3.1 + 2.2i. The sphere's plasmon needs ε₁ near −3.5 and a small ε₂."]}, "run_times": {"this_property": ["r²SCAN single point with independent-particle optics (15 atoms, 6×6×6 k-mesh, 232 bands, k·p interpolation between the k-points): 91 s on 4 vCPUs (AMD EPYC)."]}}